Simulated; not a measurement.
{"fragment": "CH3CH2CH2C", "formula": "C4H7", "face": "TiSi(210)", "about": "Part of a network of reactions for the thermal atomic layer deposition of TiSi on itself. The slab was cut from the crystal at rev-vdW-DF2's lattice (a = 6.520, b = 3.632, c = 4.994 Å), and is 8.2 Å thick, with its lowest 56% of atoms held and Si outermost. In rev-vdW-DF2 it had the lowest surface energy of 38 endings of 9 low-index faces that aren't polar, each in its smallest cell, at chemical potentials midway between those of the film's equilibria with its two neighbouring solids. In rev-vdW-DF2's tests of this slab with Cl, CO and an adatom, a finer k-mesh than the energies' moved an energy of adsorption by up to 0.005 eV (0.3%), a wider cell (where the site was the same) by 0.006 eV (0.4%), and more held layers by 0.03 eV (1.6%), where the percentages are of those energies' mean size.", "method": "Plane-wave PAW DFT. rev-vdW-DF2 made the structures and vibrations, from starts that learned potentials proposed, and r²SCAN+rVV10, optB88-vdW and RPBE are single points on those structures. optB88-vdW is close kin to rev-vdW-DF2, so their agreement shows little, and RPBE has no dispersion, so it binds large fragments too weakly. A star marks what is adsorbed. Each fragment is alone in its cell on a clean face, where a film that grows is crowded and rough. Energies are electronic, with no zero-point energy unless they say so. The slab is Ti32Si32, with its lowest 36 atoms held, in a cell of 0.97 nm² by 25 Å, with a dipole correction. Its k-mesh is 2×2 shifted for structures and 3×3 shifted for energies, which are extrapolated from a Gaussian smearing of 0.2 eV. Each energy had a search for lower electronic states. rev-vdW-DF2's also tested for a magnet, and the other methods have spin only where it found one. Free molecules and solids were relaxed in rev-vdW-DF2 too, in cells and meshes of their own, and each method has one cutoff for them and the slab. Atoms count as bonded within 1.22 times the sum of their covalent radii plus 0.1 Å, and hollows of different stacking aren't told apart. Wavenumbers are with the slab held still, so by the reduced mass the stretch of a bond to one of its atoms is too low, by up to about half where that atom is much the lighter.", "search": "The learned potential PET-MAD relaxed 112 starts, which were made by docking it at random sites. It then tried 64 changes to the lowest. Another learned potential relaxed 144 more starts. DFT relaxed 5 of the proposed structures.", "known_errors": ["Against 9 binding energies of H, O and small molecules on Ru, Rh and Ir, derived from measurements, the mean absolute error was 0.33 eV (29% of the mean size) in rev-vdW-DF2, 0.49 (43%) in r²SCAN+rVV10, 0.33 (29%) in optB88-vdW and 0.29 (25%) in RPBE. In rev-vdW-DF2, all of them were too strong. RPBE's error is mostly that of NH₃ and two alkanes, which it binds too weakly or not at all. In rev-vdW-DF2, 7 differences between them of over 0.2 eV (0.61 on average) were 25% off, and 100% had the right sign. So rev-vdW-DF2 missed our pass mark (0.2 eV and 25%, with differences under 50% off and 85% right in sign). Trends between faces are barely tested. No measured case had a halogen, a precursor or a large ligand, or was on Mo or a compound.", "A random 75 early fragments were searched again, about three times as hard and from another seed. In rev-vdW-DF2 that found a state over 0.1 eV lower (3% of a mean formation energy) in 6 of them, by at most 0.8 eV. The larger ones among them had had about 50 to 65 starts on PET-MAD, where later ones have 112."], "formation_energy_eV": {"reaction": "4 CH4(g) → CH3CH2CH2C* + 4.5 H2(g)", "rev-vdW-DF2": 2.74, "r²SCAN+rVV10": 3.1, "optB88-vdW": 2.72, "RPBE": 4.04, "range": "1.32 eV, 42% of their mean size (0.38 eV without RPBE)", "signs": "agree"}, "in_rev-vdW-DF2": {"bonded": "C to 1 Si and 2 Ti; C to 1 Ti; H to 1 Ti", "bonds_to_the_slab_Å": {"C1–Si(s)": [1.91], "C1–Ti(s)": [2.05, 2.08], "C2–Ti(s)": [2.48], "H3–Ti(s)": [2.05]}, "own_bonds_Å": {"C1–C2": 1.49, "C2–H3": 1.16, "C2–C5": 1.54, "C5–C8": 1.53}, "bader_charge_e": -1.35, "bader_charges_e": {"C1": -1.35, "C2": -0.0, "C5": 0.06, "C8": 0.03}, "work_function_eV": {"clean": 4.59, "with_it": 4.21}, "d_band_centre_of_the_bonded_atoms_when_clean_eV": 1.05, "largest_move_of_a_slab_atom_Å": 0.13, "wavenumbers_cm-1": "52 70 113 170 206 266 369 390 437 560 761 829 864 989 1055 1070 1094 1208 1251 1290 1315 1363 1429 1441 1450 1466 2312 2915 2925 2941 2958 3002 3012", "poses_and_their_eV_above_it_on_the_structures_mesh": [["C to 1 Si and 2 Ti; C to 1 Ti; H to 1 Ti", 0.0], ["C to 1 Si and 2 Ti; C to 1 Ti; H to 1 Ti", 0.02], ["C to 1 Si and 2 Ti", 0.08]], "structure_Å": "C1 0.00 0.00 0.74; C2 -0.88 -0.15 1.93; H3 -2.00 0.02 1.66; H4 -0.88 -1.20 2.28; C5 -0.61 0.81 3.11; H6 -1.38 0.64 3.88; H7 -0.73 1.85 2.76; C8 0.78 0.60 3.70; H9 0.92 -0.43 4.04; H10 0.95 1.27 4.55; H11 1.56 0.81 2.95; Ti(s) 1.08 -0.91 -0.75; Ti(s) -1.75 0.32 -0.34; Si(s) 0.45 1.71 0.01"}, "run_times": ["a search for a fragment's poses with the learned potential PET-MAD (75 atoms): 389 s on 16 vCPUs (Intel Xeon).", "relaxations with a learned potential, and not DFT (75 atoms): 21 s on one shared H100.", "rev-vdW-DF2 relaxation of a slab, 6 runs (64 to 75 atoms): 49 to 205 s each on 16 vCPUs (AMD EPYC, Intel Xeon).", "rev-vdW-DF2 single point on a slab, with a search for lower electronic states, 3 runs (64 to 75 atoms): 60 to 367 s each on 16 vCPUs (AMD EPYC, Intel Xeon).", "r²SCAN+rVV10 single point on a slab, with a search for lower electronic states, 2 runs (64 to 75 atoms): 114 to 346 s each on 16 vCPUs (AMD EPYC, Intel Xeon).", "optB88-vdW single point on a slab, with a search for lower electronic states, 2 runs (64 to 75 atoms): 72 to 74 s each on 16 vCPUs (Intel Xeon).", "RPBE single point on a slab, with a search for lower electronic states, 2 runs (64 to 75 atoms): 29 to 32 s each on 16 vCPUs (AMD EPYC, Intel Xeon).", "rev-vdW-DF2 force constants of an adsorbate by finite differences in the DFT code, 2 runs (75 atoms): 272 to 509 s each on 16 vCPUs (AMD EPYC)."]}